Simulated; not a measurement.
{"formula": "Mg5ZnO6", "space_group": "C2/m", "property": "effective masses", "method": {"name": "r²SCAN without spin–orbit coupling or phonons, as the bare bands' conductivity masses, averaged over each edge's carriers at 300 K", "program": "The DFT code and BoltzTraP2 26.3.1", "known_error": "In our tests against HSE06 with spin–orbit coupling, r²SCAN's mean masses were 8% off for the electrons of 12 semiconductors and 13% off for the holes of nine, which were mostly too light."}, "notes": ["A carrier's mass is the harmonic mean over directions.", "The distance to the next band is the least at one k-point, among the states within 0.1 eV of the edge.", "Coordinates of k are in the reciprocal axes of the conventional cell.", "The remaining notes are on the crystal's structure and ground state.", "The gap in r²SCAN is typically 20 to 30% too narrow, by our tests."], "structure": {"cell": {"a": 5.164, "b": 8.94, "c": 5.163, "beta": 109.51}, "sites": [["Mg", "2a", 0, 0, 0], ["Mg", "4g", 0, 0.3346, 0], ["Mg", "4h", 0, 0.1669, 0.5], ["Zn", "2d", 0, 0.5, 0.5], ["O", "4i", 0.2467, 0, 0.7535], ["O", "8j", 0.2472, 0.1687, 0.2479]], "relaxed_in": "r²SCAN", "starting_structure": "a calculated one from the Alexandria database"}, "values": {"electron_mass_mₑ": 0.36, "electron_masses_by_direction_mₑ": {"at 28° from the normal to the bc plane": 0.36, "along b": 0.36, "at 28° from c": 0.36}, "electron_density_of_states_mass_mₑ": 0.35, "effective_density_of_conduction_states_at_300_K_per_cm3": 5.3e+18, "conduction_bottom_at": "Γ", "distance_to_the_next_conduction_band_eV": 3.48, "hole_mass_mₑ": 1.5, "hole_masses_by_direction_mₑ": {"at 32° from the normal to the ab plane": 0.77, "along b": 1.7, "at 32° from a": 7.9}, "hole_density_of_states_mass_mₑ": 2.0, "effective_density_of_valence_states_at_300_K_per_cm3": 7.3e+19, "valence_top_at": "zone-boundary point k = (0, 1, 0)", "distance_to_the_next_valence_band_eV": 0.25}, "ground_state": {"method": "r²SCAN", "program": "dft", "energy_above_hull_meV_per_atom": 15, "magnetic_order": "none"}, "run_times": {"this_property": ["r²SCAN single point with band energies, 5 runs (12 atoms, 84 k-points): from 3 s (bands at 150 k-points) to 9 s (bands at 299 k-points) on 16 vCPUs, summing to 25 s.", "BoltzTraP2, band interpolation and Boltzmann transport (12 atoms, 3 bands, 663 irreducible k-points): 12 s on 4 vCPUs (AMD EPYC).", "Together these used 7.5 vCPU-minutes."]}}